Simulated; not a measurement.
{"formula": "URh2Ge2", "space_group": "I4/mmm", "property": "surface energy and work function", "of": {"face": "(1 0 1)", "termination": "half a plane of U, with Rh at 0.96 Å beneath it as cut"}, "method": {"name": "r²SCAN on a slab", "program": "dft"}, "notes": ["The cut leaves half of one plane on each side, and a face that ends in a whole plane can have very different values.", "The cut breaks 17.4 U–Ge (3.19 Å), 17.4 U–Rh (3.30 Å), 8.7 Rh–Ge (2.46 Å) and 8.7 Rh–Rh (2.93 to 2.94 Å) bonds per nm², for the two new faces together.", "The slab is bare and stoichiometric. A learned potential (PET-OMat) chose its cut and starting positions, from which r²SCAN relaxed it.", "The values leave out spin–orbit coupling.", "The remaining notes are on the crystal's structure and ground state.", "A partly filled 5f shell has several states in r²SCAN, and a calculation can end in one that is up to 0.1 eV per atom above the lowest, with another gap and another ranking of the magnetic orders. In our tests, r²SCAN's volumes for metals with moments on uranium ran from 4% too small to 7% too large.", "DFT can miss strong correlation in the 5f bands of uranium, so the real states at the Fermi level may be quite different.", "r²SCAN can give a metal moments that are too large, or that the real one lacks, and can choose the wrong order."], "caution": "Some of these results are doubtful; see the notes after them.", "structure": {"cell": {"a": 4.153, "c": 10.256}, "sites": [["U", "2a", 0, 0, 0], ["Rh", "4d", 0, 0.5, 0.25], ["Ge", "4e", 0, 0, 0.3785]], "relaxed_in": "r²SCAN", "starting_structure": "a calculated one from the Materials Project", "slab": {"atoms": 60, "thickness_A": 11.5, "surface_cell": {"a": 8.31, "b": 11.82, "gamma": 110.5}}}, "values": {"surface_energy_J_per_m2": null, "work_function_eV": null}, "ground_state": {"method": "r²SCAN", "program": "dft", "energy_above_hull_meV_per_atom": 0, "magnetic_order": "antiferromagnetic"}, "notes_on_the_results": {"notes": ["Those differ slightly, which adds to the error of any difference between the runs, and can by itself fail a check.", "The slab, or the cell that it's set against, may not have kept the crystal's state of spins and orbitals. So its figures are unreliable, and none is given as a value.", "The remaining notes are on the crystal's structure and ground state.", "The ground state's moments on uranium are the spins alone, without the orbital moments that spin–orbit coupling brings. The real moments on uranium, and their order, may be quite different, and in many such metals they vanish."], "on_the_method": {"known_error": "None applies, since it gives no value."}}, "run_times": {"this_property": ["The learned potential PET-OMat, first guess at the structure, which DFT may not use (10 atoms): 9 s on 4 vCPUs (Intel Xeon).", "The learned potential PET-OMat, screening and relaxations of candidate slabs, 3 runs (at most 96 atoms): from 44 s (1 face) to 3.9 min (12 faces) on 16 vCPUs (AMD EPYC), summing to 5.7 min.", "r²SCAN relaxation in a fixed cell, 3 runs (spin-polarised, cell with vacuum): from 4.3 min (30 atoms, 35 k-points, 7 steps) to 23 min (60 atoms, 20 k-points, 7 steps) on 16 vCPUs, summing to 36 min.", "r²SCAN single point, 6 runs (spin-polarised): from 2.1 min (40 atoms, 49 k-points, cell with vacuum) to 26 min (60 atoms, 35 k-points, cell with vacuum) on 16 vCPUs, summing to 45 min.", "r²SCAN relaxation in a fixed cell, 2 runs (spin-polarised, cell with vacuum): 13 min (20 atoms, 49 k-points, 4 steps) and 70 min (40 atoms, 25 k-points, 5 steps) on 16 vCPUs (Intel Xeon).", "r²SCAN single point, 4 runs (spin-polarised): from 3.6 min (20 atoms, 637 k-points) to 23 min (40 atoms, 49 k-points, cell with vacuum) on 16 vCPUs, summing to 40 min.", "Together these used 56 vCPU-hours.", "These runs were for 5 cuts of its faces together."]}}